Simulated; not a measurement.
{"formula": "FeBO3", "space_group": "R-3c", "property": "the optical frequencies, with the atoms that move in each", "method": {"name": "lattice dynamics at Γ, starting from the crystal as relaxed in vdW-DF-cx", "program": "VASP 6.6.1", "run_in": "vdW-DF-cx", "as_run": ["VASP calculated the vibrations at Γ from displacements in vdW-DF-cx, for the relaxed crystal, in its magnetic order."], "in_general": "The harmonic frequencies at the zone centre of the primitive cell are calculated in the ground state's own method and magnetic order, for a metal or an insulator. They leave out the longitudinal shift, anharmonicity and the rest of the zone, so they can't show that a crystal is stable. Against 15 or more crystals' measurements, r²SCAN's and HSE06's highest frequency was typically 2 or 3% off, more if soft. Our DFT code gives the force constants, or VASP the forces on displaced atoms, from which our own scripts take them. The scripts impose the crystal's symmetry and the acoustic sum rule, and find the modes."}, "notes": ["VASP calculated the vibrations at Γ from displacements in vdW-DF-cx, for the relaxed crystal, in its magnetic order."], "values": {"lowest_optical_vibration_at_Γ_in_cm⁻¹": 202, "highest_vibration_at_Γ_without_the_longitudinal_shift_in_cm⁻¹": 1161}, "structure": {"cell": {"a": 4.629, "c": 14.367}, "sites": [["Fe", "6b", 0, 0, 0], ["B", "6a", 0, 0, 0.25], ["O", "18e", 0.2995, 0, 0.25]], "relaxed_in": "vdW-DF-cx", "starting_structure": "a measured one from the Crystallography Open Database"}, "notes_on_the_results": {"notes": ["Optical vibrations at Γ in cm⁻¹, each with the element that has the largest share of its kinetic energy: 202 (×2, 69% Fe), 204 (48% O), 246 (×2, 55% Fe), 255 (×2, 86% O), 303 (100% Fe), 324 (×2, 70% O), 350 (78% O), 363 (×2, 98% O), 382 (87% O), 442 (80% O), 593 (×2, 91% O), 610 (×2, 89% O), 632 (77% B), 671 (58% B), 890 (100% O), 897 (100% O), 1148 (×2, 74% B), 1161 (×2, 75% B). In a polar crystal these are the transverse frequencies.", "Each element's frequency in cm⁻¹, if one of its atoms moved in every primitive cell, all in step, with the other atoms held, as a root mean square over sites and directions: Fe 229, B 894 and O 554. The root mean square of all the frequencies at Γ, with the three acoustic ones as zero, is 595 cm⁻¹."]}, "run_times": {"this_calculation": ["VASP, vdW-DF-cx forces in one displaced cell for Γ phonons, 5 runs (10 atoms, 448 k-points, spin-polarised): 6.5 to 8.1 min each on 16 vCPUs, summing to 35 min."]}}